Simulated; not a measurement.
{"material": "I4/mmm Pt₂Si(101) on Cmcm CrB(010)", "family": "joints between two conductors", "design": {"substrate": "CrB", "film": "Pt2Si", "fit": 1}, "method": "One abrupt interface between two stoichiometric slabs in vacuum, at 0 K, with the film strained to the substrate. Each crystal was relaxed beforehand in r²SCAN+rVV10 in VASP. The learned potential PET-MAD ranked its faces and endings, and with D3 chose the arrangement, and but for a ferromagnet set the film's thinning and inner displacements and each slab's far face, which DFT holds as they are. r²SCAN+rVV10 in our DFT code (PAW, 480 eV, dipole correction) relaxed up to 6 Å on each side of the interface, and the same atoms of each slab alone, for up to three pairs of endings. The values are those of the pair with the highest work of separation less what its two cuts cost in the potential.", "check_against_measurements": {"summary": "The works were compared with published values for 30 pairs. The 6 pairs of solid elements, whose values rest on estimated surface energies, were 0.27 J/m² off (root mean square), but the 24 of a metal on a carbide, nitride or boride, mostly measured as liquid drops and then raised by 28% (the median by which the solid metals' calculated surface energies exceed their liquids' measured surface tensions), were 1.3 J/m² too high on average, and their differences hardly beat predicting none (1.15 against 1.26 J/m²). The work functions of 41 faces, nearly all of elements, were 0.31 eV off, and 0.11 eV too low on average. Works between other compounds, and the distance, are unchecked. About a fifth of the library was added after this comparison: most of its magnets, ordered alloys and semimetals, every crystal of over 24 atoms, and those with Pr, Nd or a noble gas.", "properties": {"work of separation": {"bar": "missed, with an error in a change of 1.18 J/m², against a bar of 0.45 and 1.44 for predicting no change", "least_change_taken_as_resolved": "1.45 J/m²"}, "contact potential": {"bar": "missed, with an error in a change of 0.41 eV, against a bar of 0.30 and 0.82 for predicting no change", "least_change_taken_as_resolved": "0.45 eV"}}}, "known_limit": "Where a line on other endings gives only their values, their warnings weren't printed. Such an ending may have a field, charge in its bands, next to no gap or rearranged atoms, as about half of those in a test of junctions did.", "warnings": ["Nothing tests whether the two crystals would react, or whether this interface could be grown. Other faces, endings or oxygen contents can give very different values."], "substrate": {"formula": "CrB", "space_group": "Cmcm", "lattice_lengths_A": [2.905, 7.79, 2.899], "face": "(010)", "cells_in_the_ending": 1, "outer_planes_before_relaxing": "Cr, B at 0.6 Å, B at 1.6 Å, Cr at 2.3 Å", "bare_work_function_eV": 4.26}, "film": {"formula": "Pt2Si", "space_group": "I4/mmm", "lattice_lengths_A": [3.938, 3.938, 5.954], "face": "(101)", "cells_in_the_ending": 1, "outer_planes_before_relaxing": "Pt, Si at 0.8 Å, Pt at 1.6 Å", "bare_work_function_eV": 5.02}, "fit": "3 cells of Pt₂Si(101) on 5 of CrB(010), with [11-1] along [101], in 42.1 Å² and 96 atoms; the film is strained by +2.0% and −2.1% in the plane and +0.2% along its normal", "values": {"work_of_separation_J_per_m2": 3.56, "shortest_distance_across_A": 2.21, "contact_potential_eV": 0.76}, "standard_errors": {}, "definitions": {"work_of_separation_J_per_m2": "The energy to part the interface into two relaxed slabs, with the film still strained.", "shortest_distance_across_A": "The shortest distance between an atom of the substrate and one of the film.", "contact_potential_eV": "The film's work function less the substrate's, on the bare faces that join."}, "search": ["the learned potential PET-MAD, with D3's dispersion, relaxed 32 placings of 2 pairs of endings, and has a work of separation of 3.74 J/m² for this one", "CrB ends, before relaxing and in one cell of its face, in Cr, B at 0.6 Å, B at 1.6 Å, Cr at 2.3 Å", "Pt₂Si ends, before relaxing and in one cell of its face, in Pt, Si at 0.8 Å, Pt at 1.6 Å"], "other_endings": ["in the same DFT with CrB ending in B, Cr at 0.6 Å, Cr at 2.3 Å, B at 2.9 Å, which ranks 0.41 J/m² behind: contact potential +0.01 eV and work of separation 3.01 J/m²"], "bonding": "shortest distance across 2.21 Å (Si–B, the film's atom first); contacts within 1.17 times their covalent radii and 0.7 Å of both atoms' shortest: Si–B 2.4 per nm² at 2.21 Å, Pt–B 2.4 per nm² at 2.35 Å, Si–Cr 14.3 per nm² at 2.40–2.75 Å, Pt–Cr 14.3 per nm² at 2.41–2.81 Å", "structure": {"cell_A": [[2.899, 2.905, 0.0], [-8.696, 5.809, 0.0], [0.0, 0.0, 36.0]], "symbols": "Cr B B Cr Cr B B Cr Cr B B Cr Cr B B Cr Cr B B Cr Cr B B Cr Cr B B Cr Cr B B Cr Cr B B Cr Cr B B Cr Cr B B Cr Cr B B Cr Cr B B Cr Cr B B Cr Cr B B Cr Pt Si Pt Pt Si Pt Pt Si Pt Pt Si Pt Pt Si Pt Pt Si Pt Pt Si Pt Pt Si Pt Pt Si Pt Pt Si Pt Pt Si Pt Pt Si Pt", "substrate_atoms": 60, "positions_from_the_learned_potential_A": [[-6.52, 5.81, 6.56], [-5.07, 7.26, 6.99], [-3.62, 7.26, 8.08], [-5.07, 5.81, 8.72], [-6.52, 4.36, 10.32], [-5.07, 5.81, 10.95], [-3.62, 5.81, 11.96], [-5.07, 7.26, 12.56], [-6.52, 5.81, 14.15], [-5.07, 7.27, 14.74], [-3.63, 7.26, 15.8], [-5.13, 5.86, 16.3], [-3.62, 2.9, 6.56], [-2.17, 4.35, 6.99], [-0.72, 4.36, 8.08], [-2.17, 2.91, 8.72], [-0.72, 4.36, 10.32], [-2.17, 2.9, 10.95], [-0.72, 2.9, 11.96], [-2.17, 4.35, 12.6], [-3.61, 2.9, 14.24], [-2.17, 4.36, 14.91], [-0.72, 4.36, 15.92], [-2.15, 2.89, 16.49], [-3.62, 5.81, 6.56], [-5.07, 4.35, 6.99], [-3.62, 4.36, 8.08], [-2.17, 5.81, 8.72], [-3.62, 4.36, 10.32], [-2.17, 5.81, 10.95], [-3.62, 2.9, 11.96], [-5.07, 4.35, 12.58], [-3.61, 5.79, 14.2], [-5.06, 4.33, 14.84], [-3.63, 4.36, 15.89], [-2.19, 5.84, 16.54], [2.17, 2.9, 6.56], [0.73, 1.45, 6.99], [-6.52, 7.26, 8.08], [-7.97, 5.81, 8.72], [-6.52, 7.26, 10.32], [-7.97, 5.81, 10.95], [-6.52, 5.81, 11.96], [0.72, 1.46, 12.57], [2.17, 2.93, 14.18], [0.72, 1.48, 14.82], [-6.52, 7.27, 15.77], [-7.94, 5.78, 16.32], [-0.73, 2.9, 6.56], [0.73, 4.35, 6.99], [-0.72, 1.45, 8.08], [0.73, 2.91, 8.72], [-0.72, 1.45, 10.32], [0.72, 2.9, 10.95], [2.17, 2.9, 11.96], [-2.18, 1.46, 12.6], [-0.73, 2.92, 14.23], [0.72, 4.35, 14.9], [-0.71, 1.44, 15.84], [0.77, 2.85, 16.49], [-2.73, 3.71, 29.44], [-2.08, 5.96, 28.96], [-4.35, 5.33, 28.0], [-2.12, 5.98, 26.42], [-4.38, 5.32, 25.59], [-2.77, 3.69, 24.78], [-4.42, 5.2, 23.14], [-2.79, 3.56, 22.35], [-2.16, 5.81, 21.55], [-2.8, 3.54, 19.98], [-1.28, 2.03, 18.87], [-4.39, 5.11, 18.44], [-6.6, 4.68, 29.44], [-5.95, 6.92, 28.96], [0.48, 0.49, 28.0], [-5.99, 6.95, 26.42], [0.45, 0.48, 25.59], [-6.63, 4.66, 24.78], [-8.28, 6.16, 23.14], [-6.69, 4.56, 22.33], [-6.05, 6.79, 21.45], [-6.68, 4.51, 19.95], [-2.2, 5.83, 19.1], [0.38, 0.39, 18.64], [1.13, 2.74, 29.44], [-1.11, 2.08, 28.96], [-0.49, 4.36, 28.0], [-1.16, 2.11, 26.42], [-0.51, 4.35, 25.59], [1.1, 2.72, 24.78], [-0.55, 4.23, 23.14], [1.06, 2.6, 22.32], [-1.19, 1.94, 21.53], [0.96, 2.69, 19.93], [-6.03, 6.8, 18.73], [-0.64, 4.28, 18.28]], "relaxed_positions_A": [[-6.52, 5.81, 6.56], [-5.07, 7.26, 6.99], [-3.62, 7.26, 8.08], [-5.07, 5.81, 8.72], [-6.52, 4.36, 10.32], [-5.07, 5.81, 10.95], [-3.62, 5.81, 11.96], [-5.07, 7.26, 12.57], [-6.52, 5.81, 14.16], [-5.06, 7.26, 14.77], [-3.62, 7.25, 15.8], [-5.09, 5.82, 16.31], [-3.62, 2.9, 6.56], [-2.17, 4.35, 6.99], [-0.72, 4.36, 8.08], [-2.17, 2.91, 8.72], [-0.72, 4.36, 10.32], [-2.17, 2.9, 10.95], [-0.72, 2.9, 11.96], [-2.17, 4.35, 12.61], [-3.61, 2.88, 14.24], [-2.16, 4.35, 14.92], [-0.73, 4.36, 15.97], [-2.15, 2.89, 16.49], [-3.62, 5.81, 6.56], [-5.07, 4.35, 6.99], [-3.62, 4.36, 8.08], [-2.17, 5.81, 8.72], [-3.62, 4.36, 10.32], [-2.17, 5.81, 10.95], [-3.62, 2.9, 11.96], [-5.07, 4.35, 12.59], [-3.59, 5.78, 14.2], [-5.06, 4.33, 14.84], [-3.62, 4.34, 15.88], [-2.22, 5.84, 16.53], [2.17, 2.9, 6.56], [0.73, 1.45, 6.99], [-6.52, 7.26, 8.08], [-7.97, 5.81, 8.72], [-6.52, 7.26, 10.32], [-7.97, 5.81, 10.95], [-6.52, 5.81, 11.96], [0.72, 1.45, 12.59], [2.16, 2.92, 14.2], [0.72, 1.46, 14.86], [-6.51, 7.26, 15.81], [-7.93, 5.76, 16.35], [-0.73, 2.9, 6.56], [0.73, 4.35, 6.99], [-0.72, 1.45, 8.08], [0.73, 2.91, 8.72], [-0.72, 1.45, 10.32], [0.72, 2.9, 10.95], [2.17, 2.9, 11.96], [-2.18, 1.45, 12.61], [-0.72, 2.91, 14.24], [0.72, 4.34, 14.93], [-0.71, 1.44, 15.88], [0.77, 2.85, 16.52], [-2.85, 3.8, 29.53], [-2.2, 6.04, 29.05], [-4.47, 5.42, 28.09], [-2.24, 6.07, 26.51], [-4.5, 5.41, 25.68], [-2.89, 3.78, 24.87], [-4.54, 5.29, 23.23], [-2.92, 3.66, 22.42], [-2.28, 5.91, 21.61], [-2.94, 3.67, 20.02], [-1.4, 2.13, 19.02], [-4.61, 5.35, 18.62], [-6.72, 4.76, 29.53], [-6.07, 7.01, 29.05], [0.36, 0.58, 28.09], [-6.11, 7.04, 26.51], [0.33, 0.57, 25.68], [-6.75, 4.75, 24.87], [-8.4, 6.25, 23.23], [-6.81, 4.65, 22.41], [-6.16, 6.91, 21.59], [-6.82, 4.66, 20.09], [-2.34, 5.98, 19.13], [0.25, 0.49, 18.72], [1.01, 2.83, 29.53], [-1.23, 2.17, 29.05], [-0.61, 4.45, 28.09], [-1.28, 2.2, 26.51], [-0.63, 4.44, 25.68], [0.98, 2.81, 24.87], [-0.67, 4.32, 23.23], [0.95, 2.69, 22.4], [-1.32, 2.05, 21.61], [0.84, 2.8, 20.03], [-6.28, 7.04, 18.0], [-0.76, 4.38, 18.31]], "largest_force_eV_per_A": 0.042}, "run_times": ["structure search with the learned potential PET-MAD and D3 (96 atoms): 195 s on 16 vCPUs (AMD EPYC).", "r²SCAN+rVV10 relaxation of a slab in our DFT code, 5 runs (36 to 96 atoms): 44 to 379 s each on 16 vCPUs (AMD EPYC, Intel Xeon).", "r²SCAN+rVV10 single point of a slab in our DFT code, 5 runs (36 to 96 atoms): 45 to 250 s each on 16 vCPUs (AMD EPYC, Intel Xeon)."]}